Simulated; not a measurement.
{"formula": "NaTbGeO4", "space_group": "Pnma", "property": "Bader charges", "method": {"name": "r²SCAN, with Bader's analysis of the density", "program": "our DFT code", "known_error": "In our tests on ten compounds of lanthanides with 4f in the core, our DFT code's charge on the lanthanide was 0.03 to 0.08 e higher than VASP's, and no other element's differed by more."}, "notes": ["A Bader charge is not an oxidation state: in a salt it's usually smaller, and in an alloy it also counts how the atoms share the space.", "Our own script averages the atoms' charges, and gives any maximum of the density on a bond between two like atoms of a non-metal or metalloid to those atoms.", "The remaining notes are on the crystal's structure and ground state.", "Tb is calculated as trivalent, with its 4f electrons held in the core, so their moment and levels are left out. Its PAW file is pslibrary's, regenerated with an added f projector that was set by agreement with VASP.", "Tb's filled 4f level can really lie above the anions' bands, and narrow the gap greatly.", "The gap in r²SCAN is usually too narrow, unless a real 4f level lies inside it."], "structure": {"cell": {"a": 11.459, "b": 6.47, "c": 5.274}, "sites": [["Na", "4a", 0, 0, 0], ["Tb", "4c", 0.2223, 0.25, 0.4973], ["Ge", "4c", 0.4038, 0.25, 0.0574], ["O", "4c", 0.0453, 0.25, 0.3212], ["O", "4c", 0.3908, 0.25, 0.7309], ["O", "8d", 0.1723, 0.543, 0.7093]], "relaxed_in": "r²SCAN", "starting_structure": "a calculated one from the Materials Project"}, "values": {"mean_charges_e": {"Na": 0.88, "Tb": 2.25, "Ge": 2.41, "O": -1.39}, "mean_basin_volumes_Å3": {"Na": 8.4, "Tb": 14.5, "Ge": 8.0, "O": 16.7}}, "ground_state": {"method": "r²SCAN", "program": "our DFT code", "energy_above_hull_meV_per_atom": 0, "magnetic_order_without_4f_moments": "none"}, "run_times": {"this_property": ["Our DFT code, r²SCAN single point with Bader charges (28 atoms, 108 k-points): 22 s on 16 vCPUs (AMD EPYC)."]}}